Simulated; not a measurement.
{"material": "amorphous LuPrO₃ on monolayer WS₂", "family": "amorphous insulators on monolayer channels", "design": {"channel": "WS2", "host": "Lu", "guest": "Pr", "share": 0.5, "nitrogen": 0}, "what": "one periodic stack of partly crystallised LuPrO₃ and monolayer WS₂, with two interfaces", "formula": "Lu21Pr21W12H8O67S24", "method": "A stack is periodic, with one perfect trigonal prismatic sheet of 12 formula units between the two faces of a film of the insulator. The film was melted and quenched alone by the learned potential PET-MAD, with every mass set to 25 u, and four hydrogens on each face, which extra anions balance (two H₂O in an oxide). Restraints kept it within 21 Å, the anions apart, and each hydrogen on an anion near its face. That potential, with D3's dispersion, laid the sheet on the film and set the stack's height. Then r²SCAN+rVV10 relaxed its atoms for up to about eight steps at Γ, and r²SCAN at one other k-point lined up the sheet and the film's middle by the potentials at their atoms. The insulator's edges are medians over 6 cells of the glass alone, which PET-MAD quenched and r²SCAN relaxed. They are from PBE0 with 1/ε∞ of exact exchange, in one snapshot of PET-MAD's zero-point and 300 K vibrations. The sheet is cut from the 2H crystal, as r²SCAN+rVV10 relaxes that. Its edges are the free sheet's in HSE06, each moved as spin–orbit coupling moves r²SCAN's. The code is our DFT code, but for the crystal, the spin–orbit shifts and the glass's ε∞, which are VASP's.", "check_against_measurements": {"summary": "This method failed its check, against 20 barriers for holes by photoemission on MoS₂ and WS₂ of one or more layers. A change of insulator was 1.31 eV off (root mean square), where 0.5 was allowed and predicting no change gives 1.28. The values were 1.0 eV off, and the worst, one each of TiO₂ and ZnO, 2.5 eV. Three changes of channel on silica were 0.95 eV off, against 0.57. Six conduction edges by internal photoemission were from 0.4 eV too low to 1.4 eV too high. These figures are from before hydrogen was tethered to the anions in the melt. The channel's gap, which the barrier for electrons subtracts, is unchecked, as are the density, the permittivity and the bonds.", "properties": {}}, "known_limit": "Where our DFT code holds a lanthanide's 4f shell in the core, it uses pslibrary's PAW files with an added f projector. That projector was set by agreement with VASP, so a repeat in VASP isn't wholly independent.", "caveats": ["The barriers rest on the dipoles of the film's faces, which the potential and the assumed amount of hydrogen set, and the standard errors leave that out. The potential feels no long-range field, and nothing keeps a film unpolarised. So a stack's barriers are for the film's middle, between faces whose own can differ by 2 eV. An insulator that is grown on a sheet may meet it quite differently, and its screening of the sheet's gap isn't included.", "A stack has a gap if r²SCAN gives it over 0.3 eV at its one k-point. The others are averaged in, and the mean is unsound if they are the majority.", "The learned potential treated Pr as La. DFT has Pr with its 4f shell in the core, so the edges leave out any 4f levels.", "By our own rule, a cell is partly crystallised if its cations' strongest Bragg peak is over half a perfect crystal's. Glassy ones have 0.15 to 0.4 of it, and some lie between.", "The hybrid's gaps of these glasses can miss those of real films by about 2 eV either way. Silica's is 9.9 eV against a measured 8.9 (Afanas'ev and Stesmans, 2000).", "The quick quench leaves defects in some films, such as molecules of water, or silicon with under four anions."], "this_stack": {"electron_barrier_ev": 3.009, "hole_barrier_ev": 0.195, "r2scan_gap_at_one_k_point_ev": 1.262}, "mean_of_all_stacks": {"electron_barrier_ev": 3.296, "hole_barrier_ev": -0.086, "percent_with_a_gap": 100.0}, "partly_crystallised": true, "strongest_bragg_peak_of_the_cations": 0.506, "closest_pair_across_without_hydrogen": {"atoms": "S–O", "angstrom": 2.76}, "hydrogens_on_no_anion": 0, "oxygens_with_two_or_more_hydrogens": 0, "quench_ps": 15.0, "structure_from_learned_potential": {"lattice_angstrom": [[10.97, 0.0, 0.0], [-5.485, 9.5, 0.0], [0.0, 0.0, 24.204]], "sites_fractional": [["W", 0.155, 0.6699, 0.0633], ["S", 0.8225, 0.3354, 0.9987], ["S", 0.8209, 0.3373, 0.1279], ["W", 0.3236, 0.0035, 0.0624], ["S", 0.9896, 0.6696, 0.9975], ["S", 0.9863, 0.6672, 0.1264], ["W", 0.156, 0.1725, 0.063], ["S", 0.8218, 0.8366, 0.0013], ["S", 0.8239, 0.8367, 0.1261], ["W", 0.323, 0.5035, 0.0637], ["S", 0.9857, 0.1691, 0.0002], ["S", 0.9897, 0.1701, 0.129], ["W", 0.4889, 0.8365, 0.0637], ["S", 0.1557, 0.5028, 0.9995], ["S", 0.1558, 0.5042, 0.1287], ["W", 0.4892, 0.3368, 0.0629], ["S", 0.1559, 0.0046, 0.9983], ["S", 0.1573, 0.0061, 0.1253], ["W", 0.6535, 0.6677, 0.0637], ["S", 0.3227, 0.3382, 0.9982], ["S", 0.3229, 0.3369, 0.1278], ["W", 0.8209, 0.0046, 0.0648], ["S", 0.4888, 0.6701, 0.9989], ["S", 0.4889, 0.6702, 0.1286], ["W", 0.6549, 0.169, 0.0633], ["S", 0.3222, 0.8354, 0.9985], ["S", 0.3211, 0.8371, 0.128], ["W", 0.8214, 0.5027, 0.0621], ["S", 0.4896, 0.17, 0.9981], ["S", 0.4881, 0.1699, 0.1274], ["W", 0.9906, 0.8356, 0.0625], ["S", 0.6549, 0.5038, 0.998], ["S", 0.6561, 0.5028, 0.1279], ["W", 0.9883, 0.3362, 0.0647], ["S", 0.6553, 0.0018, 0.9992], ["S", 0.6542, 0.0039, 0.129], ["O", 0.7554, 0.2367, 0.6038], ["O", 0.6564, 0.0074, 0.7021], ["O", 0.6256, 0.9348, 0.5836], ["Lu", 0.6504, 0.0435, 0.8008], ["O", 0.1439, 0.5205, 0.5024], ["Lu", 0.5288, 0.1499, 0.3536], ["O", 0.4633, 0.7406, 0.3611], ["Lu", 0.6801, 0.3765, 0.8074], ["O", 0.1388, 0.4081, 0.8052], ["O", 0.1708, 0.4271, 0.3688], ["Lu", 0.9755, 0.8175, 0.5781], ["O", 0.4574, 0.2356, 0.8568], ["O", 0.9359, 0.4695, 0.2694], ["O", 0.9646, 0.1066, 0.3906], ["O", 0.7858, 0.8608, 0.881], ["O", 0.78, 0.2598, 0.8363], ["O", 0.4593, 0.1926, 0.5306], ["Lu", 0.1087, 0.9703, 0.7137], ["O", 0.7315, 0.3141, 0.3787], ["Lu", 0.3259, 0.172, 0.5992], ["O", 0.9998, 0.5412, 0.3992], ["Pr", 0.6167, 0.1007, 0.5257], ["O", 0.1772, 0.0878, 0.7901], ["O", 0.4091, 0.633, 0.5864], ["O", 0.7577, 0.5866, 0.4125], ["Lu", 0.9846, 0.0027, 0.8398], ["O", 0.3073, 0.0698, 0.6745], ["O", 0.1132, 0.892, 0.8673], ["Lu", 0.9676, 0.0626, 0.4852], ["O", 0.8632, 0.5133, 0.749], ["Pr", 0.2013, 0.2218, 0.3594], ["Pr", 0.2639, 0.4005, 0.5151], ["Pr", 0.338, 0.6859, 0.8104], ["O", 0.2276, 0.706, 0.312], ["O", 0.201, 0.7911, 0.4747], ["Pr", 0.4023, 0.4832, 0.6677], ["O", 0.0882, 0.8273, 0.2247], ["Pr", 0.0262, 0.2885, 0.7283], ["O", 0.651, 0.0389, 0.3362], ["O", 0.1894, 0.2021, 0.459], ["O", 0.8641, 0.9267, 0.5565], ["O", 0.0306, 0.2506, 0.2756], ["Pr", 0.1408, 0.6781, 0.6737], ["Lu", 0.184, 0.8736, 0.3029], ["Lu", 0.7752, 0.8971, 0.7304], ["O", 0.968, 0.7368, 0.3278], ["O", 0.1599, 0.0091, 0.5573], ["O", 0.8905, 0.8203, 0.7779], ["Pr", 0.5535, 0.1561, 0.6735], ["Pr", 0.2615, 0.0229, 0.4669], ["O", 0.7814, 0.6375, 0.5468], ["O", 0.7359, 0.8378, 0.3788], ["Lu", 0.6036, 0.9197, 0.4124], ["Pr", 0.4805, 0.8424, 0.2736], ["O", 0.2758, 0.3268, 0.5994], ["Lu", 0.5021, 0.8128, 0.6534], ["O", 0.9962, 0.2409, 0.5376], ["O", 0.5459, 0.3612, 0.6498], ["O", 0.5409, 0.1548, 0.7656], ["Pr", 0.3183, 0.3412, 0.815], ["O", 0.4534, 0.2999, 0.3805], ["O", 0.1771, 0.829, 0.7586], ["O", 0.8733, 0.08, 0.79], ["O", 0.494, 0.0495, 0.4306], ["Pr", 0.5978, 0.3846, 0.4634], ["Pr", 0.857, 0.0873, 0.6126], ["Pr", 0.996, 0.3804, 0.8765], ["O", 0.8115, 0.3706, 0.4963], ["Pr", 0.7438, 0.57, 0.6839], ["Lu", 0.8413, 0.0445, 0.3088], ["O", 0.9849, 0.9734, 0.2961], ["O", 0.7657, 0.0618, 0.4692], ["O", 0.5822, 0.4946, 0.7641], ["O", 0.6528, 0.7299, 0.6681], ["Pr", 0.8444, 0.7666, 0.2466], ["Pr", 0.6271, 0.7327, 0.5343], ["O", 0.444, 0.9206, 0.8375], ["O", 0.6055, 0.8136, 0.7874], ["O", 0.1065, 0.2107, 0.8838], ["O", 0.4046, 0.0066, 0.2887], ["Lu", 0.9584, 0.4109, 0.5687], ["Pr", 0.9499, 0.6369, 0.4767], ["Pr", 0.253, 0.6596, 0.4096], ["O", 0.3399, 0.8453, 0.6195], ["O", 0.4621, 0.7918, 0.482], ["Lu", 0.2864, 0.7269, 0.5433], ["O", 0.0527, 0.6495, 0.5751], ["Pr", 0.5649, 0.5936, 0.3641], ["O", 0.9797, 0.7796, 0.6632], ["Pr", 0.9133, 0.3055, 0.4232], ["O", 0.0465, 0.4321, 0.6509], ["O", 0.1001, 0.6079, 0.8546], ["O", 0.99, 0.8771, 0.4652], ["O", 0.7782, 0.5653, 0.8541], ["O", 0.4371, 0.5643, 0.8527], ["Lu", 0.6535, 0.666, 0.8311], ["Lu", 0.9449, 0.8762, 0.3798], ["Lu", 0.9813, 0.6851, 0.8133], ["O", 0.2458, 0.3272, 0.7236], ["O", 0.7077, 0.8767, 0.2545], ["O", 0.3543, 0.5572, 0.2609], ["Lu", 0.3253, 0.0128, 0.8127], ["O", 0.3391, 0.6627, 0.7103], ["Lu", 0.1412, 0.4898, 0.2889], ["O", 0.6886, 0.5658, 0.2949], ["O", 0.188, 0.9999, 0.3733], ["O", 0.9709, 0.0516, 0.6863], ["Lu", 0.834, 0.5194, 0.3402], ["O", 0.4931, 0.5235, 0.4704], ["H", 0.0417, 0.2211, 0.2392], ["H", 0.3832, 0.5262, 0.229], ["H", 0.895, 0.4435, 0.2331], ["H", 0.1432, 0.8885, 0.1951], ["H", 0.1148, 0.8564, 0.9034], ["H", 0.1343, 0.2027, 0.9207], ["H", 0.4665, 0.236, 0.8965], ["H", 0.7657, 0.8604, 0.9197]]}, "structure_after_r2scan": {"lattice_angstrom": [[10.97, 0.0, 0.0], [-5.485, 9.5, 0.0], [0.0, 0.0, 24.204]], "sites_fractional": [["W", 0.1159, 0.6996, 0.0618], ["S", 0.7826, 0.3656, 0.9968], ["S", 0.7824, 0.3672, 0.1269], ["W", 0.2829, 0.0324, 0.0619], ["S", 0.9491, 0.6997, 0.996], ["S", 0.9474, 0.6971, 0.1259], ["W", 0.1164, 0.2011, 0.0618], ["S", 0.7808, 0.8669, 0.9997], ["S", 0.7837, 0.8652, 0.1277], ["W", 0.2833, 0.5337, 0.0624], ["S", 0.9476, 0.1992, 0.9979], ["S", 0.9506, 0.2012, 0.1277], ["W", 0.4498, 0.8665, 0.062], ["S", 0.1163, 0.5322, 0.9972], ["S", 0.1164, 0.534, 0.1273], ["W", 0.4499, 0.3665, 0.0622], ["S", 0.1157, 0.0327, 0.9971], ["S", 0.1158, 0.0348, 0.1254], ["W", 0.6156, 0.6992, 0.0628], ["S", 0.2845, 0.3684, 0.9974], ["S", 0.2832, 0.3665, 0.127], ["W", 0.7822, 0.0332, 0.0638], ["S", 0.45, 0.6999, 0.9972], ["S", 0.4497, 0.7007, 0.1273], ["W", 0.6164, 0.1994, 0.0623], ["S", 0.2832, 0.866, 0.9968], ["S", 0.2827, 0.8656, 0.1266], ["W", 0.7821, 0.5326, 0.0609], ["S", 0.45, 0.1996, 0.9975], ["S", 0.449, 0.1991, 0.1271], ["W", 0.9489, 0.8654, 0.0617], ["S", 0.6154, 0.5337, 0.9967], ["S", 0.6169, 0.5325, 0.1271], ["W", 0.9493, 0.3669, 0.0626], ["S", 0.6174, 0.033, 0.9975], ["S", 0.6149, 0.0328, 0.128], ["O", 0.7629, 0.2209, 0.604], ["O", 0.6697, 0.0023, 0.7037], ["O", 0.6269, 0.9206, 0.5831], ["Lu", 0.6658, 0.0432, 0.8017], ["O", 0.1479, 0.5013, 0.4987], ["Lu", 0.531, 0.1375, 0.3549], ["O", 0.4756, 0.7263, 0.3608], ["Lu", 0.6985, 0.3719, 0.8158], ["O", 0.1647, 0.4059, 0.8017], ["O", 0.2089, 0.425, 0.3699], ["Lu", 0.9752, 0.7927, 0.5762], ["O", 0.4651, 0.2285, 0.8581], ["O", 0.9393, 0.4407, 0.2679], ["O", 0.9706, 0.1116, 0.3936], ["O", 0.8237, 0.8541, 0.8879], ["O", 0.7885, 0.2479, 0.8461], ["O", 0.4685, 0.182, 0.5282], ["Lu", 0.1283, 0.9607, 0.7106], ["O", 0.7333, 0.3024, 0.3816], ["Lu", 0.3279, 0.1464, 0.595], ["O", 0.0131, 0.5255, 0.3923], ["Pr", 0.6267, 0.0908, 0.5255], ["O", 0.1939, 0.0825, 0.7866], ["O", 0.4199, 0.619, 0.5853], ["O", 0.7815, 0.5902, 0.4079], ["Lu", 0.0082, 0.9998, 0.8372], ["O", 0.3346, 0.068, 0.6734], ["O", 0.1387, 0.8953, 0.8676], ["Lu", 0.9728, 0.0447, 0.4843], ["O", 0.8811, 0.5039, 0.7586], ["Pr", 0.2008, 0.2008, 0.3615], ["Pr", 0.2739, 0.3857, 0.5116], ["Pr", 0.3561, 0.6794, 0.8104], ["O", 0.2386, 0.7015, 0.3122], ["O", 0.2109, 0.7756, 0.4754], ["Pr", 0.4283, 0.4776, 0.6618], ["O", 0.1066, 0.8587, 0.2171], ["Pr", 0.0558, 0.2737, 0.7246], ["O", 0.6556, 0.0273, 0.337], ["O", 0.1966, 0.1831, 0.4596], ["O", 0.8663, 0.9055, 0.5554], ["O", 0.0437, 0.2409, 0.281], ["Pr", 0.1485, 0.6597, 0.6747], ["Lu", 0.1932, 0.867, 0.2995], ["Lu", 0.7876, 0.8931, 0.733], ["O", 0.9755, 0.7157, 0.3181], ["O", 0.162, 0.9838, 0.5573], ["O", 0.9029, 0.8084, 0.7779], ["Pr", 0.582, 0.1731, 0.6758], ["Pr", 0.2697, 0.0062, 0.4654], ["O", 0.7855, 0.6179, 0.5357], ["O", 0.7509, 0.8341, 0.3778], ["Lu", 0.6104, 0.9078, 0.4132], ["Pr", 0.4888, 0.8321, 0.2773], ["O", 0.298, 0.3148, 0.5953], ["Lu", 0.5099, 0.8074, 0.6554], ["O", 0.004, 0.2228, 0.5388], ["O", 0.5896, 0.384, 0.6567], ["O", 0.5634, 0.1593, 0.7691], ["Pr", 0.3458, 0.3427, 0.8107], ["O", 0.4627, 0.2943, 0.3812], ["O", 0.19, 0.8196, 0.7583], ["O", 0.8944, 0.0816, 0.7919], ["O", 0.4964, 0.0319, 0.4309], ["Pr", 0.6156, 0.3811, 0.4653], ["Pr", 0.8591, 0.0659, 0.6119], ["Pr", 0.0193, 0.367, 0.8717], ["O", 0.8185, 0.3563, 0.4976], ["Pr", 0.7681, 0.5809, 0.6979], ["Lu", 0.8483, 0.0294, 0.3145], ["O", 0.9947, 0.9609, 0.301], ["O", 0.7704, 0.0459, 0.4703], ["O", 0.5971, 0.4888, 0.7747], ["O", 0.6619, 0.7241, 0.6724], ["Pr", 0.8515, 0.7613, 0.2467], ["Pr", 0.6302, 0.7193, 0.5322], ["O", 0.4586, 0.9173, 0.8376], ["O", 0.6292, 0.8156, 0.7955], ["O", 0.1245, 0.2064, 0.8835], ["O", 0.4154, 0.0002, 0.2854], ["Lu", 0.9649, 0.3923, 0.5701], ["Pr", 0.9651, 0.6191, 0.475], ["Pr", 0.2667, 0.649, 0.4102], ["O", 0.3358, 0.8178, 0.6203], ["O", 0.4676, 0.7728, 0.4804], ["Lu", 0.2913, 0.707, 0.5436], ["O", 0.0551, 0.6269, 0.5737], ["Pr", 0.5699, 0.5758, 0.3671], ["O", 0.9933, 0.7658, 0.6627], ["Pr", 0.9219, 0.2948, 0.4251], ["O", 0.0503, 0.4148, 0.653], ["O", 0.123, 0.603, 0.8578], ["O", 0.0024, 0.8613, 0.4646], ["O", 0.8, 0.5655, 0.8612], ["O", 0.4532, 0.5611, 0.8578], ["Lu", 0.6702, 0.6616, 0.8371], ["Lu", 0.9427, 0.8342, 0.3804], ["Lu", 0.0025, 0.6794, 0.8172], ["O", 0.2767, 0.32, 0.7204], ["O", 0.7186, 0.8719, 0.2533], ["O", 0.3452, 0.5637, 0.2489], ["Lu", 0.3442, 0.0101, 0.8102], ["O", 0.3528, 0.6519, 0.7121], ["Lu", 0.1501, 0.4825, 0.2942], ["O", 0.6933, 0.5569, 0.2924], ["O", 0.1982, 0.9798, 0.3724], ["O", 0.9838, 0.0392, 0.6856], ["Lu", 0.837, 0.5006, 0.3363], ["O", 0.5041, 0.5154, 0.4681], ["H", 0.0485, 0.2144, 0.2433], ["H", 0.3856, 0.5189, 0.2275], ["H", 0.8854, 0.3641, 0.2429], ["H", 0.1492, 0.9573, 0.2081], ["H", 0.1443, 0.8587, 0.9031], ["H", 0.1578, 0.1947, 0.9188], ["H", 0.4641, 0.2265, 0.8979], ["H", 0.7715, 0.8971, 0.9015]]}, "definitions": "The barrier for holes is the channel's valence edge less the insulator's, and that for electrons is the insulator's conduction edge less the channel's. By our own rule, the glass's valence edge passes over one filled level for every 20 anions, which in oxides usually puts it 0.2 to 0.7 eV under the highest, and with nitrogen can put it further. Its conduction edge passes over up to as many empty levels that are spread over fewer than ten atoms.", "run_times": ["r²SCAN and HSE06 on the channel in our DFT code, 2 runs (3 to 12 atoms): 22 to 28 s each on 16 vCPUs (AMD EPYC, Intel Xeon).", "melt, quench and vibrations of the glass with PET-MAD, 6 runs (95 atoms): 1,451 to 1,990 s each on 4 vCPUs (AMD EPYC).", "r²SCAN relaxation of the glass in our DFT code, 6 runs (95 atoms): 149 to 1,392 s each on 16 vCPUs (AMD EPYC, Intel Xeon).", "levels of the glass in our DFT code, once with HSE06 and twice with dielectric-dependent PBE0, 6 runs (95 atoms): 384 to 648 s each on 16 vCPUs (AMD EPYC).", "melt and quench of the film with PET-MAD, 16 runs (117 atoms): 1,520 to 2,003 s each on 4 vCPUs (AMD EPYC).", "relaxation of the sheet on the film with PET-MAD and D3, 16 runs (153 atoms): 268 to 1,030 s each on 4 vCPUs (AMD EPYC, Intel Xeon).", "r²SCAN+rVV10 relaxation of the stack in our DFT code, 15 runs (153 atoms): 112 to 202 s each on 16 vCPUs (AMD EPYC).", "r²SCAN+rVV10 relaxation of the stack in our DFT code, with no result as it stopped with an error, 2 runs: 18 s each on 16 vCPUs (AMD EPYC)."]}